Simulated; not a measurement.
{"formula": "RaMnH9", "space_group": "P6_3/mmc", "property": "band gap", "method": {"name": "HSE06, without phonons or spin–orbit coupling, but for the values that name the coupling", "program": "dft", "known_error": "In our tests on eight compounds of Cr, Fe, Co or Ni without moments, HSE06's gap was always wider than the measured one, by 0.5 to 2.3 eV, about as much as it lay above plain r²SCAN's."}, "notes": ["HSE06's band edges were sought on its k-mesh, at points where the ground state's bands lie at or near their edges, and where its own levels pointed to a narrower gap. So a place that symmetry doesn't fix is usually taken from those bands, and is only rough.", "The change that spin–orbit coupling makes to the gap is from HSE06 made self-consistent with it.", "Coordinates of k are in the reciprocal axes of the conventional cell.", "The remaining notes are on the crystal's structure and ground state.", "Nearly all the compounds of Ra from which the hull is built are copies of like elements' compounds, so a missing competing phase is likelier than usual."], "structure": {"cell": {"a": 5.143, "c": 9.605}, "sites": [["Ra", "2a", 0, 0, 0], ["Mn", "2c", "1/3", "2/3", 0.25], ["H", "6h", 0.1644, 0.3288, 0.25], ["H", "12k", 0.4585, 0.917, 0.1394]], "relaxed_in": "r²SCAN", "starting_structure": "a guess, made by putting other elements into another crystal's structure, with its cell estimated from like compounds, by learned potentials and a fit to DFT's volumes"}, "values": {"band_gap_eV": 4.48, "gap_type": "indirect", "valence_top_at": "near k = (0.43, 0, 0)", "conduction_bottom_at": "Γ", "least_direct_gap_eV": 4.7, "least_direct_gap_at": "Γ", "band_gap_with_spin_orbit_eV": 4.48, "least_direct_gap_with_spin_orbit_eV": 4.7}, "ground_state": {"method": "r²SCAN", "program": "dft", "energy_above_hull_meV_per_atom": 0, "band_gap_eV": 3.62, "band_gap_with_spin_orbit_eV": 3.62, "magnetic_order": "none"}, "run_times": {"this_property": ["HSE06 single point with band energies, 2 runs (22 atoms, 32 k-points): 11 s (bands at 1 k-point) and 16 s (bands at 4 k-points) on 16 vCPUs (Intel Xeon).", "HSE06+SOC single point with band energies (22 atoms, 32 k-points, bands at 1 k-point): 5.0 min on 32 vCPUs (Intel Xeon).", "Together these used 2.8 vCPU-hours."]}}